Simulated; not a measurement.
{"series": "Ions by the loss of OtBu from M(OtBu)3, in the gas", "what_changes": "the central atom, M", "about": "These values are gathered from the members' own records, and the series may have further members that aren't given here. A pair of members is compared in the methods that have both. The methods disagree on it if two put it in opposite orders, each by more than any stated margin, and it's otherwise too close to tell if one is within that margin. Signs are counted likewise. A percentage is null where the mean size is within the margin. Agreement between methods doesn't show that they're right.", "quantities": [{"quantity": "the threshold at 0 K of dissociative attachment, with the electron on what is lost, in eV", "methods_and_checks": ["A threshold is the least energy that an electron has to bring for the parts at rest, with no barrier or resonance calculated, and a negative one means that the step gives out energy. Single points in PySCF, in a triple-zeta basis with diffuse functions (quadruple zeta for CCSD(T)), on ωB97X-D3(BJ) structures, with a shared spin–orbit shift and, unless the value is vertical, zero-point energy. A member may never have been made. Each ion has the lowest form that any start reached. Other isomers weren't searched for, and may lie lower. Thresholds of attachment aren't checked against measurements."], "members": [{"member": "e⁻ + Ti(OtBu)3 → Ti(OtBu)2 + OtBu⁻", "ωB97M-V": 2.94, "PBE0-D3(BJ)": 2.96, "r²SCAN-D4": 3.01, "B2GP-PLYP-D3(BJ)": 3.01}, {"member": "e⁻ + Zr(OtBu)3 → Zr(OtBu)2 + OtBu⁻", "note": "In ωB97M-V, Zr(OtBu)2 is a mixture of spins (⟨S²⟩ is 0.44, against 0.00 for a pure singlet), and no energy is corrected for that.", "ωB97M-V": 3.46, "PBE0-D3(BJ)": 3.51, "r²SCAN-D4": 3.46, "B2GP-PLYP-D3(BJ)": 3.62}, {"member": "e⁻ + Hf(OtBu)3 → Hf(OtBu)2 + OtBu⁻", "ωB97M-V": 3.11, "PBE0-D3(BJ)": 3.3, "r²SCAN-D4": 3.58, "B2GP-PLYP-D3(BJ)": 3.22}, {"member": "e⁻ + Si(OtBu)3 → Si(OtBu)2 + OtBu⁻", "ωB97M-V": 1.04, "PBE0-D3(BJ)": 1.31, "r²SCAN-D4": 1.38, "B2GP-PLYP-D3(BJ)": 1.23}, {"member": "e⁻ + Sn(OtBu)3 → Sn(OtBu)2 + OtBu⁻", "ωB97M-V": -0.31, "PBE0-D3(BJ)": -0.26, "r²SCAN-D4": -0.2, "B2GP-PLYP-D3(BJ)": -0.36}, {"member": "e⁻ + Bi(OtBu)3 → Bi(OtBu)2 + OtBu⁻", "ωB97M-V": 1.06, "PBE0-D3(BJ)": 1.04, "r²SCAN-D4": 0.99, "B2GP-PLYP-D3(BJ)": 1.11}], "agreement": {"margin": 0.05, "all methods": {"on_each_member's_sign": {"agree": 6, "disagree": 0}, "on_each_pair's_order": {"agree": 13, "disagree": 1, "too_close_to_tell": 1}}, "PBE0-D3(BJ) against ωB97M-V": {"on_each_member's_sign": {"agree": 6, "disagree": 0}, "on_each_pair's_order": {"agree": 14, "disagree": 0, "too_close_to_tell": 1}, "mean_difference": 0.0933, "mean_absolute_difference_as_percent_of_the_mean_size": 5.0, "mean_absolute_difference_in_changes_between_members_as_percent_of_their_mean_size": 7.3}, "r²SCAN-D4 against ωB97M-V": {"on_each_member's_sign": {"agree": 6, "disagree": 0}, "on_each_pair's_order": {"agree": 13, "disagree": 1, "too_close_to_tell": 1}, "mean_difference": 0.153, "mean_absolute_difference_as_percent_of_the_mean_size": 8.9, "mean_absolute_difference_in_changes_between_members_as_percent_of_their_mean_size": 14.0}, "B2GP-PLYP-D3(BJ) against ωB97M-V": {"on_each_member's_sign": {"agree": 6, "disagree": 0}, "on_each_pair's_order": {"agree": 14, "disagree": 0, "too_close_to_tell": 1}, "mean_difference": 0.0883, "mean_absolute_difference_as_percent_of_the_mean_size": 5.3, "mean_absolute_difference_in_changes_between_members_as_percent_of_their_mean_size": 5.8}}}, {"quantity": "the threshold at 0 K of dissociative ionisation, in eV", "methods_and_checks": ["A threshold is the least energy that an electron has to bring for the parts at rest, with no barrier or resonance calculated, and a negative one means that the step gives out energy. Single points in PySCF, in a triple-zeta basis with diffuse functions (quadruple zeta for CCSD(T)), on ωB97X-D3(BJ) structures, with a shared spin–orbit shift and, unless the value is vertical, zero-point energy. A member may never have been made. Each ion has the lowest form that any start reached. Other isomers weren't searched for, and may lie lower. The check that follows covers only the members that are marked as within it. On 16 measured thresholds of dissociative ionisation (of halomethanes, three hydrides and three carbonyls), ωB97M-V is off by a mean of 0.25 eV (2.1%), which passes the limit of 3% that was set beforehand, as do its trends."], "members": [{"member": "e⁻ + Ti(OtBu)3 → Ti(OtBu)2⁺ + OtBu + 2 e⁻", "ωB97M-V": 10.8, "PBE0-D3(BJ)": 10.67, "r²SCAN-D4": 10.68, "B2GP-PLYP-D3(BJ)": 10.88}, {"member": "e⁻ + Zr(OtBu)3 → Zr(OtBu)2⁺ + OtBu + 2 e⁻", "ωB97M-V": 10.77, "PBE0-D3(BJ)": 10.56, "r²SCAN-D4": 10.54, "B2GP-PLYP-D3(BJ)": 10.82}, {"member": "e⁻ + Hf(OtBu)3 → Hf(OtBu)2⁺ + OtBu + 2 e⁻", "ωB97M-V": 10.93, "PBE0-D3(BJ)": 10.68, "r²SCAN-D4": 10.77, "B2GP-PLYP-D3(BJ)": 10.91}, {"member": "e⁻ + Si(OtBu)3 → Si(OtBu)2⁺ + OtBu + 2 e⁻", "ωB97M-V": 10.77, "PBE0-D3(BJ)": 10.68, "r²SCAN-D4": 10.63, "B2GP-PLYP-D3(BJ)": 10.83}, {"member": "e⁻ + Sn(OtBu)3 → Sn(OtBu)2⁺ + OtBu + 2 e⁻", "ωB97M-V": 9.9, "PBE0-D3(BJ)": 9.67, "r²SCAN-D4": 9.71, "B2GP-PLYP-D3(BJ)": 9.98}], "agreement": {"margin": 0.05, "all methods": {"on_each_member's_sign": {"agree": 5, "disagree": 0}, "on_each_pair's_order": {"agree": 5, "disagree": 0, "too_close_to_tell": 5}}, "PBE0-D3(BJ) against ωB97M-V": {"on_each_member's_sign": {"agree": 5, "disagree": 0}, "on_each_pair's_order": {"agree": 5, "disagree": 0, "too_close_to_tell": 5}, "mean_difference": -0.182, "mean_absolute_difference_as_percent_of_the_mean_size": 1.7, "mean_absolute_difference_in_changes_between_members_as_percent_of_their_mean_size": 20.1}, "r²SCAN-D4 against ωB97M-V": {"on_each_member's_sign": {"agree": 5, "disagree": 0}, "on_each_pair's_order": {"agree": 7, "disagree": 0, "too_close_to_tell": 3}, "mean_difference": -0.168, "mean_absolute_difference_as_percent_of_the_mean_size": 1.6, "mean_absolute_difference_in_changes_between_members_as_percent_of_their_mean_size": 12.9}, "B2GP-PLYP-D3(BJ) against ωB97M-V": {"on_each_member's_sign": {"agree": 5, "disagree": 0}, "on_each_pair's_order": {"agree": 6, "disagree": 0, "too_close_to_tell": 4}, "mean_difference": 0.05, "mean_absolute_difference_as_percent_of_the_mean_size": 0.5, "mean_absolute_difference_in_changes_between_members_as_percent_of_their_mean_size": 11.0}}}, {"quantity": "the threshold at 0 K of dissociative attachment, with the electron on what remains, in eV", "methods_and_checks": ["A threshold is the least energy that an electron has to bring for the parts at rest, with no barrier or resonance calculated, and a negative one means that the step gives out energy. Single points in PySCF, in a triple-zeta basis with diffuse functions (quadruple zeta for CCSD(T)), on ωB97X-D3(BJ) structures, with a shared spin–orbit shift and, unless the value is vertical, zero-point energy. A member may never have been made. Each ion has the lowest form that any start reached. Other isomers weren't searched for, and may lie lower. Thresholds of attachment aren't checked against measurements."], "members": [{"member": "e⁻ + Ti(OtBu)3 → Ti(OtBu)2⁻ + OtBu", "note": "In the reference determinant of B2GP-PLYP-D3(BJ), Ti(OtBu)2⁻ is a mixture of spins (⟨S²⟩ is 1.03, against 0.75 for a pure doublet), which makes B2GP-PLYP-D3(BJ) less sure.", "ωB97M-V": 4.03, "PBE0-D3(BJ)": 4.18, "r²SCAN-D4": 4.31, "B2GP-PLYP-D3(BJ)": 4.36}, {"member": "e⁻ + Zr(OtBu)3 → Zr(OtBu)2⁻ + OtBu", "ωB97M-V": 4.56, "PBE0-D3(BJ)": 4.59, "r²SCAN-D4": 4.64, "B2GP-PLYP-D3(BJ)": 4.78}, {"member": "e⁻ + Hf(OtBu)3 → Hf(OtBu)2⁻ + OtBu", "ωB97M-V": 4.74, "PBE0-D3(BJ)": 4.71, "r²SCAN-D4": 4.81, "B2GP-PLYP-D3(BJ)": 4.93}, {"member": "e⁻ + Sn(OtBu)3 → Sn(OtBu)2⁻ + OtBu", "ωB97M-V": 0.78, "PBE0-D3(BJ)": 0.67, "r²SCAN-D4": 0.73, "B2GP-PLYP-D3(BJ)": 0.85}], "agreement": {"margin": 0.05, "all methods": {"on_each_member's_sign": {"agree": 4, "disagree": 0}, "on_each_pair's_order": {"agree": 6, "disagree": 0}}, "PBE0-D3(BJ) against ωB97M-V": {"on_each_member's_sign": {"agree": 4, "disagree": 0}, "on_each_pair's_order": {"agree": 6, "disagree": 0}, "mean_difference": 0.01, "mean_absolute_difference_as_percent_of_the_mean_size": 2.3, "mean_absolute_difference_in_changes_between_members_as_percent_of_their_mean_size": 6.8}, "r²SCAN-D4 against ωB97M-V": {"on_each_member's_sign": {"agree": 4, "disagree": 0}, "on_each_pair's_order": {"agree": 6, "disagree": 0}, "mean_difference": 0.095, "mean_absolute_difference_as_percent_of_the_mean_size": 3.4, "mean_absolute_difference_in_changes_between_members_as_percent_of_their_mean_size": 8.1}, "B2GP-PLYP-D3(BJ) against ωB97M-V": {"on_each_member's_sign": {"agree": 4, "disagree": 0}, "on_each_pair's_order": {"agree": 6, "disagree": 0}, "mean_difference": 0.203, "mean_absolute_difference_as_percent_of_the_mean_size": 5.7, "mean_absolute_difference_in_changes_between_members_as_percent_of_their_mean_size": 6.5}}}]}